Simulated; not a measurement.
{"formula": "Sr2Au4In5", "space_group": "Immm", "property": "Mössbauer parameters", "of": {"nucleus": "197Au"}, "method": {"name": "r²SCAN", "program": "dft", "known_error": "Those of linear gold(I) were 11 to 38% too small, and those of square-planar gold(III) up to 1.9 mm/s off, most of all where the measured one is near zero."}, "notes": ["Spin–orbit coupling is left out, which can move the gradients at and beside Au and In. In our tests it moved some heavy elements' by next to nothing, and Bi's in Bi₂Se₃ by over half.", "The line was fitted to shifts from −1.47 to +2.45 mm/s, so one outside that range may be further off."], "values": {"sites": {"Au": {"isomer_shift_mm_per_s": null, "quadrupole_splitting_mm_per_s": -1.4, "Vzz_1e21_V_per_m2": -13.1, "asymmetry": 0.15, "Vzz_axis": "at 12° to its shortest bond (to In)"}}}, "structure": {"cell": {"a": 6.101, "b": 9.278, "c": 9.431}, "sites": [["Sr", "4i", 0, 0, 0.2183], ["Au", "8l", 0, 0.3372, 0.2518], ["In", "2b", 0, 0.5, 0.5], ["In", "8n", 0.2508, 0.3148, 0]], "relaxed_in": "r²SCAN", "starting_structure": "a calculated one from the Alexandria database"}, "ground_state": {"method": "r²SCAN", "program": "dft", "energy_above_hull_meV_per_atom": 108, "magnetic_order": "none"}, "notes_on_the_results": {"notes": ["The parameters are for atoms at rest. Velocities are for the γ ray of 77.3 keV. The splitting has the sign of eQVzz, for the ground level's tabulated quadrupole moment Q of +547 mb (Stone, IAEA, INDC(NDS)-0833, 2021).", "At Au the isomer shift comes out as +3.60 mm/s.", "By Löwdin's projections in the DFT code, Au's d orbitals hold 9.67 electrons, and dxy + dx²−y² − (dxz + dyz)/2 − dz² is +0.05, with z along the axis of Vzz. These counts move charge from anions to cations, so they compare only between sites with like neighbours, and to about 0.03 electron. A positive imbalance makes Vzz more positive, but uneven p orbitals, which aren't counted, often outweigh it.", "The isomer shift is against a source in Pt, from the density at the nucleus by a straight line that is fitted to the measured shifts of 12 sites. It misses those by nearly a fifth of their range, so the shift isn't given as a value."]}, "run_times": {"this_property": ["r²SCAN single point with electric field gradients (11 atoms, 768 k-points): 96 s on 4 vCPUs (Intel Xeon).", "r²SCAN single point with electric field gradients on a coarser k-mesh as a check (11 atoms, 320 k-points): 69 s on 4 vCPUs (Intel Xeon).", "r²SCAN single point (11 atoms, 360 k-points): 16 s on 16 vCPUs (Intel Xeon).", "Together these used 15 vCPU-minutes."]}}